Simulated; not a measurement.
{"formula": "Cu6TaNbSe8", "space_group": "F-43m", "property": "point defect", "of": {"defect": "Ni on Nb's site"}, "method": {"name": "DD-RSH-CAM supercell at one k-point, with the atoms held where r²SCAN left them after a search in PBEsol, and corrected for its size", "program": "VASP 6.6.1, with our DFT code for the band gap and the permittivities, and pydefect 0.10.1 for the correction", "known_error": "Only four levels of V to Ni in semiconductors were checked, which were 0.5 eV from measured ones on average and up to 1.2."}, "notes": ["Only the nearest neighbours are listed, so longer bonds may be left out.", "The remaining notes are on the crystal's structure and ground state.", "r²SCAN puts Cu's and Ag's filled d levels too high, so such a compound's gap is typically 0.6 to 1.1 eV too narrow, and can close."], "caution": "Some of these results are doubtful; see the notes after them.", "structure": {"cell": {"a": 11.33}, "sites": [["Cu", "24f", 0.2503, 0, 0], ["Ta", "4a", 0, 0, 0], ["Nb", "4b", 0.5, 0.5, 0.5], ["Se", "16e", 0.1245, 0.1245, 0.1245], ["Se", "16e", 0.6247, 0.6247, 0.6247]], "relaxed_in": "r²SCAN", "starting_structure": "a calculated one from the Materials Project"}, "values": {"host_band_gap_eV": 2.73, "stable_charges": [0, -1, -2, -3], "transition_levels": [{"charges": "0/-1", "above_valence_band_eV": 0.88, "below_conduction_band_eV": 1.86}, {"charges": "-1/-2", "above_valence_band_eV": 1.93, "below_conduction_band_eV": 0.8}, {"charges": "-2/-3", "above_valence_band_eV": 2.67, "below_conduction_band_eV": 0.06}]}, "ground_state": {"method": "r²SCAN", "program": "our DFT code", "energy_above_hull_meV_per_atom": 0, "magnetic_order": "none"}, "notes_on_the_results": {"notes": ["Charges from +1 to −3 were calculated, in a supercell of 64 atoms whose images lie 11.3 Å apart. There, at one mean-value k-point, away from Γ, VASP relaxed 23 defect structures with PBEsol, and then, with r²SCAN, the best at each charge that the defect held. A relaxation stops, often at its first step in the second functional, once it is predicted to gain under 4 meV more in the first or 8 meV in the second, and that gain is counted. One that runs out of steps may have up to 50 meV left. The size correction (after Kumagai and Oba) uses a static permittivity of 7.0.", "VASP then ran DD-RSH-CAM on five of the defect's structures and on the perfect cell, with the atoms held. Those are the states that were stable in r²SCAN or might become so, with any other spin that lay lowest in PBEsol but that neither of the two could hold, and the hybrid hasn't tested any other charge. The valence-band top is the perfect cell's highest level, moved by r²SCAN's step from its k-point to the true top, and the gap of 2.7 eV is DD-RSH-CAM's by our DFT code. These values leave out spin–orbit coupling, which narrows the ground state's gap by 0.02 eV. DD-RSH-CAM's share of exact exchange falls from 100% at short range to 15% at long range, which is the inverse of the crystal's electronic permittivity, and is half way between at 0.4 Å. Where a band edge is made of d levels whose shell isn't full, DD-RSH-CAM's gap can be far too wide: by 1 to 3 eV in the monoxides from MnO to NiO (Liu et al., 2020, J. Phys.: Condens. Matter 32, 015502). In our tests it is 0.7 eV too wide in TiO₂, whose shell is empty, and in LiCoO₂, whose cobalt has no moment, it is 6.5 eV where HSE06 gives 4.2. In our tests DD-RSH-CAM gives Cu₂O its measured gap, but makes those of CuCl, CuBr and CuI 0.5 to 0.8 eV too wide.", "As the Fermi level rises through the gap, the defect's charge goes from 0 to −1, then −2, then −3. (0/−1) lies 0.88 eV above the valence-band top and 1.86 eV below the conduction-band bottom. (−1/−2) lies 1.93 eV above the valence-band top and 0.80 eV below the conduction-band bottom. (−2/−3) lies 2.67 eV above the valence-band top and 0.06 eV below the conduction-band bottom. No positive state was found to be stable in the gap.", "Counting from the valence-band top, the study from r²SCAN's energies, in HSE06's gap of 2.3 eV, has (+1/0) at 0.56 eV; (0/−1) at 1.31 eV; (−1/−2) at 1.98 eV. That puts (+1/0) 1.74 eV, (0/−1) 0.99 eV and (−1/−2) 0.32 eV below HSE06's conduction-band bottom.", "At a charge of −3, with two unpaired electrons and 93% of the atoms' spin on one Ni, it has 4 Se at 2.47 Å and 6 Cu at 2.66 to 2.89 Å, where Nb had 4 Se at 2.45 Å and 6 Cu at 2.83 Å. At a charge of −2, with three unpaired electrons and 65% of the atoms' spin on one Ni, it has 4 Se at 2.40 Å and 6 Cu at 2.79 Å, where Nb had 4 Se at 2.45 Å and 6 Cu at 2.83 Å. At a charge of −1, with two unpaired electrons and 54% of the atoms' spin on one Ni, it has 4 Se at 2.35 Å and 6 Cu at 2.72 to 2.94 Å, where Nb had 4 Se at 2.45 Å and 6 Cu at 2.83 Å. At a charge of 0, with one unpaired electron and 65% of the atoms' spin on one Ni and one Cu, it has 4 Se at 2.32 Å and 6 Cu at 2.70 to 2.91 Å, where Nb had 4 Se at 2.45 Å and 6 Cu at 2.83 Å.", "At a charge of 0, DD-RSH-CAM leaves a force of 2.3 eV/Å, net of any in the perfect cell, on an atom, so that state might gain up to some tenths of an eV by relaxing.", "Where Ni has a partly filled d or f shell, its levels are less sure, since its structures and spins come from semilocal functionals, and a hybrid too can misplace such a shell. That near the conduction-band bottom, and at so high a charge, (−2/−3) may not lie in the gap at all, given the error of the correction for the cell's size."]}, "run_times": {"this_property": ["Our DFT code, r²SCAN DFPT permittivity and Born charges with their ground state (16 atoms, 4×4×4 k-mesh, further k-points of its own for the field's response): 22 s on 16 vCPUs (AMD EPYC).", "Our DFT code, RPA@r²SCAN dielectric matrix at one q-point with its ground state (16 atoms, 1 k-point, 1,517 empty bands, 150 eV screening cutoff): 28 s on 16 vCPUs (AMD EPYC).", "Our DFT code, DD-RSH-CAM single point (16 atoms, 3×3×3 k-mesh): 59 s on 16 vCPUs (AMD EPYC).", "Our DFT code, DD-RSH-CAM's screened stand-in single point with band energies (16 atoms, 3×3×3 k-mesh, bands at 1 k-point): 85 s on 16 vCPUs (AMD EPYC).", "Our DFT code, r²SCAN single point (16 atoms, 3×3×3 k-mesh): 14 s on 4 vCPUs (AMD EPYC).", "Our DFT code, HSE06 single point with band energies (16 atoms, 3×3×3 k-mesh, bands at 1 k-point): 56 s on 16 vCPUs (AMD EPYC).", "Our DFT code, r²SCAN single point with band energies (16 atoms, 4×4×4 k-mesh, bands at 4 k-points): 25 s on 4 vCPUs (AMD EPYC).", "Our DFT code, r²SCAN DFPT Γ-point phonons, permittivity and Born charges with their ground state (16 atoms, 4×4×4 k-mesh, further k-points of its own for the field's response): 63 s on 16 vCPUs (AMD EPYC).", "pydefect, finite-size charge corrections, 30 runs: 2 to 4 s each on 4 vCPUs, summing to 71 s.", "Its runs, timed or not, include those on the perfect crystal, and the semilocal search for the defect's structures."]}}